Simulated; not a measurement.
{"formula": "BiCu3S3", "space_group": "P2_12_12_1", "property": "relaxed structure and ground state", "method": {"name": "rev-vdW-DF2", "program": "VASP 6.6.1", "in_general": "The crystal is relaxed with density functional theory in VASP, a plane-wave PAW code, using rev-vdW-DF2, a nonlocal van der Waals functional, with spin. DFT starts from a learned potential's guess (PET-MAD or PET-OMat) where that lies near the starting structure, and from the starting structure too where the guess goes far. A few collinear magnetic orders are tried wherever a moment survives, and the relaxation keeps the starting symmetry unless such an order lowers it. All this is at 0 K, for perfectly ordered crystals, without zero-point energy, spin–orbit coupling or a Hubbard U. VASP gives the energies, forces and stresses, and our own optimiser moves the atoms and the cell, with the stress corrected for the finite cutoff.", "caveats": ["Spin–orbit coupling, which is left out, may narrow or close this gap. In our tests on 266 insulators with bismuth, pooled over methods from PBE and r²SCAN to hybrids and G₀W₀, it took 0.45 eV off the gap in the median, and up to 1.7."]}, "values": {"volume_Å3_per_atom": 18.81, "density_g_per_cm3": 6.25, "formation_energy_eV_per_atom": -0.253, "band_gap_eV": 0.65, "least_direct_gap_eV": 0.86, "magnetic_order": "none"}, "structure": {"cell": {"a": 6.64, "b": 7.469, "c": 10.619}, "sites": [["Bi", "4a", 0.1266, 0.1689, 0.2597], ["Cu", "4a", 0.026, 0.5466, 0.5449], ["Cu", "4a", 0.0531, 0.1909, 0.6006], ["Cu", "4a", 0.1198, 0.3685, 0.9181], ["S", "4a", 0.0953, 0.8054, 0.4243], ["S", "4a", 0.1075, 0.8194, 0.0688], ["S", "4a", 0.1255, 0.5524, 0.7474]], "relaxed_in": "rev-vdW-DF2", "starting_structure": "a measured one from the Crystallography Open Database", "before_relaxation": {"space_group": "P2_12_12_1", "cell": {"a": 6.716, "b": 7.723, "c": 10.395}, "sites": [["Bi", "4a", 0.1286, 0.1972, 0.256], ["Cu", "4a", 0.0263, 0.5573, 0.5356], ["Cu", "4a", 0.0784, 0.1904, 0.6047], ["Cu", "4a", 0.1376, 0.3518, 0.9017], ["S", "4a", 0.0862, 0.8214, 0.4305], ["S", "4a", 0.0922, 0.8177, 0.0633], ["S", "4a", 0.1092, 0.5542, 0.7462]]}}, "measured": ["Measured at an unlisted temperature: a = 6.716 Å, b = 7.723 Å and c = 10.395 Å (Kocman and Nuffield, Acta Crystallographica B, 1973; COD 9007578). The relaxed volume is 2.3% smaller. In the measured cell, the relaxed fractional coordinates put every atom within 0.25 Å of its measured place. One Bi atom's 3 nearest S in the measured crystal lie at a mean of 2.59 Å, and in the relaxed one the same atoms lie at a mean of 2.65 Å. Either the calculation or the measurement may be at fault, since published coordinates are often much less sure than the cell."], "notes_on_the_results": {"notes": ["Relaxed BiCu₃S₃: space group P2_12_12_1, 28 atoms in the primitive cell, 18.81 Å³ per atom, 6.25 g/cm³", "Neighbours: Bi has 5 S (3 at 2.64 to 2.66 and 2 at 3.24 to 3.31 Å) [BiS₃ trigonal pyramid; 3 more S at 3.70 to 3.73 Å]. Cu1 has 4 S (3 at 2.25 to 2.36 and 1 at 3.08 Å) and 3 Cu (1 at 2.62, 1 at 2.73 and 1 at 2.78 Å) [CuS₄, with angles of 87 to 130°; 1 more S at 3.67 Å]. Cu2 has 4 S (3 at 2.25 to 2.30 and 1 at 3.15 Å) and 2 Cu at 2.68 and 2.73 Å [CuS₃ trigonal plane; 1 more S at 3.45 Å]. Cu3 has 3 S (1 at 2.25, 1 at 2.27 and 1 at 2.30 Å) and 3 Cu (1 at 2.62, 1 at 2.68 and 1 at 2.78 Å). S1 has 4 Cu (3 at 2.25 to 2.36 and 1 at 3.08 Å) and 2 Bi at 2.65 and 3.24 Å. S2 has 3 Cu (1 at 2.26, 1 at 2.28 and 1 at 2.30 Å) and 2 Bi at 2.64 and 3.31 Å. S3 has 4 Cu (2 at 2.25, 1 at 2.27 and 1 at 3.15 Å) and 1 Bi at 2.66 Å. The shortest Bi–Cu distance is 3.36 Å.", "DFT ends in this structure from the starting structure. From a learned potential's guess it ends with 16 of the 28 atoms over 0.15 Å from their places here, by up to 0.34 Å for Cu, in a cell that is strained by up to 3%. That is 45 meV higher for all 28 atoms together.", "Formation energy: −0.253 eV per atom, from rhombohedral Bi (space group R-3m), fcc Cu (space group Fm-3m) and orthorhombic S₈ (space group Fddd).", "Magnetism: no moments survive from a start with parallel spins.", "Band gap (rev-vdW-DF2): 0.65 eV, indirect, from a point near k = (0, 0.28, 0) to a point near k = (0.5, 0.17, 0.5). The least direct gap is 0.86 eV, at a point near k = (0, 0.3, 0). Spin–orbit coupling, which is left out, may narrow or close this gap. In our tests on 266 insulators with bismuth, pooled over methods from PBE and r²SCAN to hybrids and G₀W₀, it took 0.45 eV off the gap in the median, and up to 1.7. Here k is in the reciprocal axes of the conventional cell."]}, "run_times": {"this_calculation": ["The learned potential PET-MAD, first guess at the structure, which DFT may not use (28 atoms): 15 s on 4 vCPUs (Intel Xeon).", "VASP, rev-vdW-DF2 single point, 7 runs (28 atoms): from 2.2 min (36 k-points) to 8.3 min (64 k-points) on 32 vCPUs, summing to 27 min.", "The learned potential PET-OMat, finite-difference Hessian to precondition DFT's relaxation, 3 runs (28 atoms): 12 to 17 s each on 4 vCPUs (AMD EPYC), summing to 43 s.", "VASP, rev-vdW-DF2 relaxation, 3 runs (28 atoms): from 5.0 min (24 k-points, 3 steps) to 13 min (24 k-points, 8 steps) on 32 vCPUs, summing to 28 min.", "VASP, rev-vdW-DF2 single point with band energies (28 atoms, 36 k-points, bands at 115 k-points): 9.6 min on 32 vCPUs (AMD EPYC).", "Together these used 35 vCPU-hours."]}}